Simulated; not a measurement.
{"formula": "Rb2Ni3Te4", "space_group": "Fmmm", "property": "band gap", "method": {"name": "HSE06, without phonons or spin–orbit coupling, but for the values that name the coupling", "program": "dft", "known_error": "In our tests on eight compounds of Cr, Fe, Co or Ni without moments, HSE06's gap was always wider than the measured one, by 0.5 to 2.3 eV, about as much as it lay above plain r²SCAN's."}, "notes": ["HSE06's band edges were sought on its k-mesh, at points where the ground state's bands lie at or near their edges, and where its own levels pointed to a narrower gap. So a place that symmetry doesn't fix is usually taken from those bands, and is only rough.", "The change that spin–orbit coupling makes to the gap is from HSE06 made self-consistent with it.", "Coordinates of k are in the reciprocal axes of the conventional cell."], "values": {"band_gap_eV": 1.15, "gap_type": "indirect", "valence_top_at": "near k = (0.65, 0, 0)", "conduction_bottom_at": "near k = (0.45, 0, 1)", "least_direct_gap_eV": 1.47, "least_direct_gap_at": "near k = (0.67, 0, 0)", "band_gap_with_spin_orbit_eV": 1.12, "least_direct_gap_with_spin_orbit_eV": 1.44}, "structure": {"cell": {"a": 6.482, "b": 11.326, "c": 13.947}, "sites": [["Rb", "8i", 0, 0, 0.3575], ["Ni", "4a", 0, 0, 0], ["Ni", "8e", 0.25, 0.25, 0], ["Te", "16m", 0, 0.1655, 0.1178]], "relaxed_in": "r²SCAN+rVV10", "starting_structure": "a calculated one from the Alexandria database"}, "ground_state": {"method": "r²SCAN+rVV10", "program": "dft", "energy_above_hull_meV_per_atom": 33, "band_gap_eV": 0.34, "band_gap_with_spin_orbit_eV": 0.33, "magnetic_order": "none"}, "run_times": {"this_property": ["HSE06 single point with band energies, 2 runs (9 atoms): 17 s (3×3×3 k-mesh, bands at 2 k-points) and 40 s (75 k-points, bands at 8 k-points) on 16 vCPUs (Intel Xeon).", "HSE06+SOC single point with band energies (9 atoms, 3×3×3 k-mesh, bands at 2 k-points): 58 s on 32 vCPUs (Intel Xeon).", "Together these used 46 vCPU-minutes."]}}